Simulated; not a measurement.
{"formula": "CoAs2", "space_group": "Pnnm", "property": "Bader charges", "method": {"name": "r²SCAN, with Bader's analysis of the density", "program": "our DFT code", "known_error": "In our tests on over 100 crystals, our DFT code's and VASP's mean charges of an element differed by 0.01 e in the median, and by about 0.3 e at most, in perchlorates, where our DFT code's match a calculation with all the electrons."}, "notes": ["A Bader charge is not an oxidation state: in a salt it's usually smaller, and in an alloy it also counts how the atoms share the space.", "Our own script averages the atoms' charges, and gives any maximum of the density on a bond between two like atoms of a non-metal or metalloid to those atoms.", "Electrons between the atoms, as in an electride, count as an atom's unless the density has a maximum there.", "The remaining notes are on the crystal's structure and ground state.", "A measured crystal that otherwise matches it is reported with a distortion to a lower symmetry, which the calculated one lacks.", "A real form can lie above another if it is made at high pressure or temperature. DFT can also misrank two forms, as r²SCAN puts rutile above anatase, and hcp Co above bcc.", "r²SCAN puts the magnetic metals Cr, Fe and Co too low in energy beside many of their compounds, so one that has been made can seem unstable, most of all where that element is among its competing phases."], "structure": {"cell": {"a": 5.068, "b": 5.857, "c": 3.103}, "sites": [["Co", "2a", 0, 0, 0], ["As", "4g", 0.1874, 0.3655, 0]], "relaxed_in": "r²SCAN", "starting_structure": "a calculated one from the Materials Project"}, "values": {"mean_charges_e": {"Co": 0.15, "As": -0.08}, "mean_basin_volumes_Å3": {"Co": 11.0, "As": 17.6}}, "ground_state": {"method": "r²SCAN", "program": "our DFT code", "energy_above_hull_meV_per_atom": 20, "magnetic_order": "none"}, "notes_on_the_results": {"notes": ["The remaining notes are on the crystal's structure and ground state.", "The crystal lies 20 meV per atom above another structure of this formula, a measured one (COD 9009908) in space group P2_1/c."]}, "run_times": {"this_property": ["Our DFT code, r²SCAN single point with Bader charges (6 atoms, 924 k-points): 31 s on 4 vCPUs (AMD EPYC)."]}}